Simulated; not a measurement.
{"formula": "Ba3U4O12", "space_group": "C2/m", "property": "relaxed structure and formation energy", "method": {"name": "r²SCAN+U (U = 1 eV on uranium)", "program": "dft", "known_error": "On oxides and halides of Ce and uranium in our tests, it missed measured formation enthalpies by 0.04 eV per atom on average."}, "notes": ["A learned potential took the relaxation's first steps, and DFT finished it. No distortion of lower symmetry was looked for, except any that an order of spins or orbitals brings, so the crystal may be unstable against one.", "The values with spin–orbit coupling rest on a further run, with no atom moved and the spins started along c. All the others leave it out.", "The hull is built from a list of measured and predicted phases of these elements, in the same method. Most of those were relaxed by a learned potential and then loosely by DFT, which in a few left the potential's cell as it was.", "The energies of the metals with a U, and of O₂, F₂ and Cl₂, each have a shift that is fitted to measured formation enthalpies.", "A label such as Ba1 counts that element's sites, in the structure's order.", "The formation energy is relative to bcc Ba, uranium's fitted energy and O₂'s fitted energy.", "The moments on uranium are the spins alone, without the orbital moment, which opposes the spin and is usually as large or larger. The real moments on uranium, and their order, may be quite different, or they may vanish.", "Uranium has no stable isotope, so this crystal is radioactive.", "Its gap is called direct or indirect in the zone of the magnetic cell, which is twice as large as the crystal's primitive cell and folds its bands.", "The formation energy isn't corrected for spin–orbit coupling.", "In our tests on UO₂, CeO₂ and CeF₃, the gap in r²SCAN+U was about 1 to 3 eV too narrow (against the measured gaps in Chen and Kaltsoyannis, J. Phys. Chem. C 126, 11426, 2022; Lukens et al., Chemical Science, 2023; and Itoh et al., Journal of Luminescence, 2009).", "With spin–orbit coupling a gap in r²SCAN+U is usually too narrow, so it needn't be nearer the real one than the gap without.", "r²SCAN+U can choose the wrong magnetic order, or give one to a crystal that really has none.", "With a U, an order of the f orbitals can distort a crystal far more than it really does."], "caution": "Some of these results are doubtful; see the notes after them.", "values": {"formation_energy_eV_per_atom": -3.491, "energy_above_hull_meV_per_atom": 46, "band_gap_eV": 1.26, "gap_is_direct": false, "least_direct_gap_eV": 1.29, "density_g_per_cm3": 7.7, "volume_Å3_per_atom": 17.67, "magnetic_order": "antiferromagnetic", "kind_of_order_is_decided_in_this_method": true, "net_moment_μB_per_formula_unit": 0.0, "band_gap_with_spin_orbit_eV": 0.88, "dimensions_of_bonding": 3, "is_polar": false, "nearest_neighbours_Å": {"U–O": 2.14, "Ba–O": 2.79}, "neighbours": {"Ba1 and Ba2": "12 O (8 at 2.79 to 2.97 and 4 at 3.36 to 3.39 Å) [distorted BaO₁₂ cuboctahedron]", "Ba3": "12 O at 2.80 to 3.38 Å [distorted BaO₁₂ cuboctahedron]", "U1": "6 O (2 at 2.14, 2 at 2.15 and 2 at 2.21 Å) [UO₆ octahedron, angles 85 to 95°]", "U2": "6 O (2 at 2.21, 2 at 2.28 and 2 at 2.29 Å) [UO₆ octahedron, angles 84 to 96°]", "O1, O3 and O4": "2 U at 2.14 to 2.29 Å (163 to 164° apart) and 3 Ba (2 at 2.80 to 2.97 and 1 at 3.38 to 3.39 Å)", "O2": "2 U at 2.21 Å (165° apart) and 3 Ba (1 at 2.79, 1 at 3.07 and 1 at 3.36 Å)"}, "shortest_distances_of_other_pairs_Å": {"Ba–U": 3.77}, "lowest_mixture_of_other_formulas": [{"formula": "Ba2U2O7", "space_group": "Imma", "share_of_atoms": 0.579, "formation_energy_eV_per_atom": -3.538, "structure_is_from": "the Materials Project"}, {"formula": "BaUO3", "space_group": "Pnma", "share_of_atoms": 0.263, "formation_energy_eV_per_atom": -3.439, "structure_is_from": "the Materials Project"}, {"formula": "UO2", "space_group": "Cmce", "share_of_atoms": 0.158, "formation_energy_eV_per_atom": -3.696, "structure_is_from": "our own calculations"}], "energy_above_that_mixture_meV_per_atom": 46}, "structure": {"cell": {"a": 12.293, "b": 8.741, "c": 8.76, "beta": 134.49}, "sites": [["Ba", "2a", 0, 0, 0], ["Ba", "2b", 0, 0.5, 0], ["Ba", "2c", 0, 0, 0.5], ["U", "4e", 0.25, 0.25, 0], ["U", "4f", 0.25, 0.25, 0.5], ["O", "4i", 0.2586, 0, 0.5415], ["O", "4i", 0.268, 0, 0.9891], ["O", "8j", 0.009, 0.2146, 0.7467], ["O", "8j", 0.2154, 0.2388, 0.2087]], "relaxed_in": "r²SCAN+U (U = 1 eV on uranium)", "before_relaxation": {"source": "a calculated one from the Alexandria database", "space_group": "Im-3", "cell": {"a": 8.773}, "sites": [["Ba", "6b", 0, 0.5, 0.5], ["U", "8c", 0.25, 0.25, 0.25], ["O", "24g", 0, 0.2418, 0.2778]]}}, "notes_on_the_results": {"notes": ["The crystal's relaxation began in space group Im-3 with 19 atoms in the primitive cell, and didn't keep that symmetry.", "Through its 12 O, each Ba shares faces with 4 Ba and 8 U, and corners with 8 Ba. Through its 6 O, each U shares faces with 6 Ba, and corners with 6 U (U–O–U 163 to 165°).", "No other structure of this formula was found to lie lower.", "Occupations of the f shells' natural orbitals, out of 1 for each spin, with U = 1 eV on uranium: U2, majority 0.99, 0.97, 0.16, 0.12, 0.09, 0.05, 0.04 and minority 0.12, 0.10, 0.09, 0.05, 0.04, 0.03, 0.00; U1, majority 1.00, 0.25, 0.23, 0.21, 0.10, 0.08, 0.07 and minority 0.19, 0.17, 0.15, 0.08 × 2, 0.07, 0.00. These 5f orbitals are found without spin–orbit coupling, which would mix them, so the real states are combinations of them.", "The electrons with a U may settle in several states, and this is the lowest that a search found in this cell. The orbitals with a U have less symmetry than the starting structure, and the atoms were free to follow.", "Its band edges weren't searched for again with spin–orbit coupling, so its gap with that may be too wide."]}, "run_times": {"relaxation_and_ground_state": ["The learned potential PET-OMat, first guess at the structure, which DFT may not use (19 atoms): 7 s on 4 vCPUs (AMD EPYC).", "r²SCAN+U single point, 5 runs (19 atoms): from 57 s to 9.5 min (both of those: 3×3×3 k-mesh, spin-polarised) on 4 vCPUs (Intel Xeon), summing to 17 min.", "r²SCAN+U single point, 22 runs (spin-polarised): from 35 s (38 atoms, 12 k-points, light settings) to 11 min (38 atoms, 32 k-points, light settings) on 16 vCPUs, summing to 81 min.", "r²SCAN+U search for the lowest filling of the orbitals, 3 runs (spin-polarised, light settings): from 6.5 min to 9.8 min (both of those: 19 atoms, 2×2×2 k-mesh) on 4 vCPUs (Intel Xeon), summing to 26 min.", "r²SCAN+U relaxation, with its SCF unconverged, 5 runs (spin-polarised): from 80 s (19 atoms, 4×4×4 k-mesh) to 6.8 min (19 atoms, 5×5×5 k-mesh, 1 step) on 16 vCPUs, summing to 16 min.", "r²SCAN+U relaxation, 3 runs (spin-polarised): from 7.8 min (38 atoms, 54 k-points, 4 steps) to 22 min (19 atoms, 5×5×5 k-mesh, 11 steps) on 32 vCPUs, summing to 42 min.", "r²SCAN+U relaxation, 3 runs (19 atoms, spin-polarised): from 8.2 min (4×4×4 k-mesh, 12 steps) to 15 min (4×4×4 k-mesh, 8 steps) on 16 vCPUs, summing to 33 min.", "r²SCAN+U single point with band energies, 4 runs (38 atoms, spin-polarised): from 67 s (54 k-points, bands at 11 k-points) to 3.5 min (54 k-points, bands at 69 k-points) on 16 vCPUs, summing to 8.3 min.", "r²SCAN+U+SOC single point with band energies (38 atoms, 12 k-points, bands at 11 k-points): 24 min on 16 vCPUs (Intel Xeon).", "Together these used 69 vCPU-hours."]}}